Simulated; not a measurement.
{"film": "amorphous In–Zn oxide (In:Zn = 1:2)", "defect": "an oxygen vacancy", "method": "Plane-wave PAW DFT in VASP 6.6.1, with the potentials In_d, Ga_d_GW, Zn, O and H, at 450 eV, in a periodic amorphous cell of about 72 metal atoms, made self-consistent at the one k-point (¼, ¼, ¼). Each run begins with a rough one in PBEsol, which in a charged cell gives a BRMIX warning, as it starts from neutral atoms. Every run is a single point at a structure that r²SCAN relaxed in our DFT code, in a cell that a learned potential had quenched. A defect's structure is a minimum from a search about one site. It needn't be the lowest there, nor its charge the stable one. The cell has one defect for about 100 O, and a uniform background cancels any charge. Its O are matched to the perfect film's by the least movement, which also names any vacant site, and a distance from the defect is from the nearest of that site and its H. r²SCAN and LAK are meta-GGAs, and HSE06 is a screened hybrid. A shift is a core electron's binding energy, as XPS sees it, less its element's mean in the perfect cell. An initial-state shift has no hole, and is that of the depth of r²SCAN's 1s level, for the metals too. A shift with the hole comes from the cost in total energy of taking an electron from one atom's O 1s, In 3d, Ga 2p or Zn 2p shell and out of the cell, while the valence electrons relax, without spin, and the atoms and the other core electrons are held. That cost less the 1s level's depth is set against its mean over eight O, or two atoms of that metal, drawn at random from the perfect cell, and the difference is added to the initial-state shift. A defect's cell is aligned with the perfect one on the levels of the half of the atoms that lie furthest from the defect. The atoms described are any hydroxyl's O, the nearest metal to any H on metal and, where electrons are trapped, the nearby metal or pair of metals whose spheres gain most s electrons in r²SCAN. Beside an H, those must also match the metals that hold the electrons in our DFT code. If that leaves no O or no metal, the most changed one is added, which is that within 4 Å whose 1s level the defect moves most, up or down. In, Ga and Zn count as bonded to O within 2.65, 2.35 and 2.5 Å, and to H within 2.45, 2.2 and 2.25, and H to O within 1.3.", "film's_making": "The film is modelled by 7 cubic, periodic and stoichiometric cells of 156 atoms, with no surface and no hydrogen of their own. A learned potential cooled each from a melt, at 10 K/ps from 1,900 to 700 K, at no pressure. 1 more of this film's cells was dropped for beginning to crystallise. r²SCAN relaxed the cells to zero pressure, though a cube keeps a shear stress of about 1 GPa, and aged them: it put a vacancy (neutral, and +2) or a proton at each O, or a hydride beside each metal atom, relaxed, undid that and relaxed again, and kept any form that was over 0.04 eV lower with no O–O or metal–metal bond. A wider search can still find lower ones. A sputtered or ALD film isn't made so, and its structure may differ.", "known_errors": "An initial-state shift can have the wrong sign beside a defect: in our first 450 or so defects, r²SCAN's hole added 0.4 to 1.0 eV at a hydroxyl, and took 0.3 to 1.0 eV from a metal with trapped electrons, 0.2 ± 0.1 from a hydride's metal and 0.1 ± 0.2 from an O beside a vacancy. Beside a charged defect that was alone, with no free carriers, the shifts would be roughly 0.2 eV higher for each positive charge and lower for each negative one, which can be 100% of them, and that isn't added. The few drawn atoms leave the zero of the shifts with a hole unsure by about 0.04 eV, or 8% of a shift of 0.5 eV. In five defects' cells, a cutoff of 600 eV or four k-points moved r²SCAN's shifts by at most 0.01 eV, or 2% of their mean size. Between gases, such shifts were within about 5% of those of PySCF with all electrons, though each metal had only two or three gases. No larger cell was tried, and no second code has repeated a film.", "lab_check": "Against hydroxyls' measured O 1s shifts in eight crystalline hydroxides and oxyhydroxides, r²SCAN's were 14% (0.16 eV) off on average, mostly too small, which passes our bar of 25%. LAK's and HSE06's were 12% off. In amorphous InGaZnO₄, ZnGa₂O₄ and ZnAl₂O₄, seven separations of O 1s from a metal's line, less the same in that metal's own oxide, were 92% (0.23 eV) off in r²SCAN, which misses that bar, though the sources themselves scatter by 0.1 to 0.3 eV. The shifts of metal–metal bonds in GaSe and InSe had the right sign and were 33% too small, but are too few for a test. No shift at a vacancy or a hydride was checked.", "series": "XPS shifts: oxygen vacancies in amorphous In–Zn oxide (In:Zn = 1:2)", "cell": {"name": "cell 3, site 97", "atoms_with_no_defect": "In24 Zn48 O84", "side_Å": 12.44, "film's_density_g/cm³": 6.17}, "charge": "0", "metals_about_the_vacant_site_in_the_perfect_film": "In2Zn2", "atoms_within_4_Å_of_the_defect_or_described_below,_by_their_numbers_in_this_cell,_xyz_in_Å": "the vacant site: 0.00 0.00 0.00; Zn 59: -0.66 -0.94 1.77; O 128: -0.97 -1.92 0.15; Zn 28: -1.55 -0.89 -1.33; O 118: -2.15 0.56 -0.22; In 21: -0.84 1.94 -0.86; O 139: 1.38 -1.33 1.67; In 12: 2.57 -0.38 0.13; O 119: -0.56 0.50 -2.72; O 103: -0.29 2.88 1.00; O 78: 1.12 2.48 -1.54; O 73: 2.10 -2.14 -0.96; Zn 42: 1.33 0.90 -2.83; O 115: -1.48 0.63 2.83; O 121: 2.80 1.55 0.99; O 148: 2.86 0.36 -1.83; Zn 55: 1.56 -3.06 0.73; In 11: 1.77 3.38 0.46; Zn 24: -0.71 2.48 2.90", "about_this_form": ["In r²SCAN this form's highest filled level lies 0.3 to 0.7 eV under the conduction edge. ", "The perfect film here is a lower form of the cell, to which the search for this defect led, though the drawn atoms are the first form's.", "Zn 28 gains under 0.2 e of Bader charge in our DFT code's r²SCAN, or a tenth of the two trapped electrons, so it isn't counted as sharing them."], "atoms": [{"line": "O 1s of atom 128", "is": "the most changed O within 4 Å", "neighbours_(and_how_many_O_each_metal_has)": "Zn at 1.90 Å (4 O), Zn at 1.91 Å (4 O), Zn at 1.92 Å (4 O)", "from_the_defect_Å": 2.16, "in_the_perfect_film": "Zn at 1.98 Å (5 O), Zn at 1.98 Å (4 O), In at 2.14 Å (5 O), In at 2.17 Å (5 O)", "moved_from_there_Å": 1.64, "initial-state_shift_in_r²SCAN_eV": -0.5, "of_which_the_change_from_the_perfect_film_eV": -0.68, "shift_with_the_hole_eV": {"r²SCAN": -0.53, "LAK": -0.54, "HSE06": -0.59}}, {"line": "Zn 2p of atom 28", "is": "a metal that gains s electrons but holds little of the trapped ones", "neighbours": "O at 1.90, 1.93, 1.96 and 2.20 Å; nearest metal Zn at 2.92 Å", "from_the_defect_Å": 2.23, "in_the_perfect_film": "O at 1.95, 1.98, 2.10, 2.14 and 2.21 Å; nearest metal Zn at 2.82 Å", "moved_from_there_Å": 0.48, "s_electrons_gained_in_r²SCAN": 0.04, "initial-state_shift_in_r²SCAN_eV": 0.17, "of_which_the_change_from_the_perfect_film_eV": 0.29, "shift_with_the_hole_eV": {"r²SCAN": 0.07, "LAK": 0.03, "HSE06": 0.08}}], "other_atoms_within_4_Å": {"columns": "the atom (and its neighbours), its distance from the defect in Å, its initial-state shift in r²SCAN, and the change in that from the perfect film, in eV", "rows": ["Zn 59 (4 O) 2.11 0.09 -0.32", "O 118 (InZn2, was In2Zn2) 2.23 -0.27 -0.08", "In 21 (5 O) 2.29 0.11 0.17", "O 139 (In2Zn2) 2.54 0.03 0.14", "In 12 (5 O, was 6 O) 2.61 0.00 0.33", "O 119 (InZn4, was Zn4) 2.82 0.19 0.27", "O 103 (In2Zn2) 3.06 0.33 -0.02", "O 78 (In3Zn, was In3Zn2) 3.13 0.20 0.17", "O 73 (In2Zn2, was In2Zn3) 3.14 -0.43 0.18", "Zn 42 (4 O) 3.26 0.17 0.09", "O 115 (In2Zn2) 3.26 0.36 0.09", "O 121 (In2Zn2) 3.35 0.13 0.00", "O 148 (InZn3) 3.42 -0.12 0.20", "Zn 55 (4 O) 3.51 -0.11 -0.01", "In 11 (6 O) 3.84 -0.10 -0.06", "Zn 24 (4 O) 3.88 -0.21 0.09"]}, "initial-state_shifts_in_r²SCAN_of_the_cell's_83_O": {"mean_change_from_the_perfect_film_of_the_10_within_4_Å_eV": 0.03, "greatest_eV": {"here": 0.77, "at_the_same_sites_in_the_perfect_film": 0.69}, "number_over_+0.8_eV": {"here": 0, "at_the_same_sites_in_the_perfect_film": 0}}, "mean_seconds_for_one_hole_on_16_vCPUs,_with_the_last_two_starting_from_r²SCAN's_orbitals": {"the start in PBEsol": 166, "r²SCAN": 331, "LAK": 290, "HSE06": 1697}, "run_times": ["r²SCAN ground state, with core levels and field gradients, in VASP, 2 runs (155 to 156 atoms): 456 to 578 s each on 16 vCPUs (Intel Xeon).", "single points with a core hole in r²SCAN, then LAK, then HSE06, in VASP, 2 runs (155 atoms): 2,325 to 2,646 s each on 16 vCPUs (AMD EPYC, Intel Xeon).", "LAK ground state, with core levels and field gradients, in VASP (155 atoms): 837 s on 16 vCPUs (Intel Xeon).", "HSE06 ground state, with core levels and field gradients, in VASP (155 atoms): 1,640 s on 16 vCPUs (Intel Xeon)."]}